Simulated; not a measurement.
{"formula": "Sr2ZrGeS5", "space_group": "Cmc2_1", "property": "orbital make-up of the electronic states", "method": {"name": "r²SCAN, with Löwdin's projections of the states", "program": "our DFT code", "known_error": "In our tests on 61 crystals, our DFT code and VASP agreed within 0.05 eV on a centre and 1 point on a share nine times in ten, but another choice of orbitals often changes a share by 10 to 60% of itself, and typically moves a centre by 0.1 eV, or by 0.3 for an early metal's d and 0.7 for a metal's p."}, "notes": ["Our DFT code projects the states on free atoms' orbitals, made orthogonal by Löwdin's method, and our own script averages over energy, so counts and shares are approximate.", "A shell's centre is the mean energy of the middle 80% of its filled states, over all its element's atoms, and its marks are the means around their 10% and 90% points. Its count includes its share of the bonds, so a formally empty shell has one too.", "Energies are from the valence-band top, and states are counted down to −17 eV. A shell may have gaps between its marks, so its centre is a mean and needn't be a level. Weight in a distant band can pull a mark far out, and the centre too.", "The shares of the highest filled and the lowest empty state are means over any states that are degenerate with them. Those within 0.3 eV can differ, since a flatter band nearby can outweigh that state.", "The rest of the states lies in shells that aren't named, such as most elements' outer s, or in no orbital, as between the atoms. Most metals' empty p shells aren't projected on, so their neighbours' counts and shares take in part of that weight.", "The empty d shell of Sr is projected on for the shares, and not for the counts.", "The d shell of Sr is wide enough to take in part of the neighbours' states, so its weight in the filled states can be too high."], "caution": "The crystal's structure or ground state is in some doubt; see the notes after the results.", "structure": {"cell": {"a": 3.97, "b": 16.966, "c": 13.162}, "sites": [["Sr", "4a", 0, 0.0884, 0], ["Sr", "4a", 0, 0.1331, 0.3453], ["Zr", "4a", 0, 0.221, 0.6163], ["Ge", "4a", 0, 0.446, 0.2066], ["S", "4a", 0, 0.0771, 0.5853], ["S", "4a", 0, 0.2637, 0.9824], ["S", "4a", 0, 0.3057, 0.2443], ["S", "4a", 0, 0.3667, 0.6632], ["S", "4a", 0, 0.4993, 0.8832]], "relaxed_in": "r²SCAN", "starting_structure": "a calculated one from the Alexandria database"}, "values": {"filled_shells": {"Zr 4d": {"electrons_per_atom": 2.6, "centre_eV": null, "lower_mark_eV": null, "upper_mark_eV": -1.4}, "Ge 4s": {"electrons_per_atom": 1.9, "centre_eV": -6.82, "lower_mark_eV": -12.5, "upper_mark_eV": -0.4}, "Ge 4p": {"electrons_per_atom": 1.8, "centre_eV": null, "lower_mark_eV": null, "upper_mark_eV": -2.5}, "S 3p": {"electrons_per_atom": 4.9, "centre_eV": -3.18, "lower_mark_eV": -4.8, "upper_mark_eV": -1.7}}, "shares_within_0.3_eV_of_the_valence_band_top_percent": {"S 3p": 55, "Ge 4s": 18, "Zr 4d": 16, "Sr 4d": 4, "Ge 4p": 2, "the rest": 4}, "shares_within_0.3_eV_of_the_conduction_band_bottom_percent": {"Zr 4d": 74, "S 3p": 10, "Sr 4d": 6, "the rest": 9}, "shares_of_the_highest_filled_state_percent": {"S 3p": 58, "Ge 4s": 17, "Zr 4d": 17, "Sr 4d": 3, "Ge 4p": 1, "the rest": 4}, "shares_of_the_lowest_empty_state_percent": {"Zr 4d": 69, "Sr 4d": 12, "S 3p": 8, "the rest": 10}}, "ground_state": {"method": "r²SCAN", "program": "our DFT code", "energy_above_hull_meV_per_atom": 121, "magnetic_order": "none"}, "notes_on_the_results": {"notes": ["Part of Zr 4d lies far down, among the s bands, which pull its lower mark down to −10.6 eV, and can pull its centre too, which comes out at −4.15 eV, so neither is given as a value.", "Part of Ge 4p lies far down, among the s bands, which pull its lower mark down to −13.1 eV, and can pull its centre too, which comes out at −5.39 eV, so neither is given as a value.", "The remaining notes are on the crystal's structure and ground state.", "In r²SCAN, a gap as narrow as this crystal's is often half the real one, or less."]}, "run_times": {"this_property": ["Our DFT code, r²SCAN single point with density of states, 2 runs (18 atoms, 192 k-points, 980-point k-mesh for the density of states): 1.8 to 1.9 min each on 16 vCPUs (AMD EPYC).", "Of these, the runs added for the analysis of the shells (methods run: r²SCAN) used 29 vCPU-minutes.", "Of these, the runs added for the analysis of the band edges (methods run: r²SCAN) used 31 vCPU-minutes.", "A calculation may also rest on runs that weren't added for it."]}}